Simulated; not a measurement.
{"formula": "Gd2W3O12", "space_group": "Pbcn", "property": "phonon spectrum", "method": {"name": "harmonic phonons by finite displacements in r²SCAN", "program": "The DFT code for the forces and phonopy 4.13 for the dynamical matrices, with our own scripts for the force constants, their interpolation and the sums", "known_error": "In our tests of r²SCAN on magnetic insulators, mostly with a U, the highest optical frequency at Γ, without any longitudinal shift, was typically 1% from the measured one and at worst 35% (17 crystals), and the entropy, which lacks the spins' part, up to 22% too low (4). Those tests had phonopy's usual interpolation, and not this one, which hasn't been tested against measurement. It's least sure for the softest sound waves, which it can make too stiff or too soft, and so for the displacements, above all in layers, chains or molecules."}, "notes": ["The force constants are from frozen waves at 4 distinct wavevectors, on a superlattice that is at least 14 Å across. 3 further waves were calculated apart, and the interpolation doesn't use them.", "The LO–TO splitting is from Born charges and ε∞ found by perturbation theory with PBEsol+U, on the crystal as relaxed in PBEsol+U, with a U of 6.2 eV on W, so the longitudinal modes and the highest frequency are less sure than the rest.", "The sums over the modes are given whether or not the crystal survives to each temperature, and leave out anharmonicity, thermal expansion and the spins' part.", "An instability between the calculated wavevectors could be missed, as could a weak one to a uniform strain.", "The Debye temperature is that of a Debye spectrum with the same mean frequency, and can lie far from the usual one, which rests on the sound waves.", "Wavevectors q are in the reciprocal axes of the conventional cell.", "The values leave out spin–orbit coupling.", "The remaining notes are on the crystal's structure and ground state.", "In a wide-gap oxide of Ti, V, Nb, Ta, Mo or W, the gap in r²SCAN is typically 0 to 15% below the measured edge of absorption, by our tests.", "r²SCAN can choose the wrong magnetic order, or give one to a crystal that really has none."], "caution": "The crystal's structure or ground state is in some doubt; see the notes after the results.", "structure": {"cell": {"a": 14.229, "b": 10.164, "c": 10.267}, "sites": [["Gd", "8d", 0.1178, 0.2492, 0.0312], ["W", "4c", 0, 0.9749, 0.25], ["W", "8d", 0.1425, 0.3905, 0.3851], ["O", "8d", 0.0343, 0.3191, 0.4329], ["O", "8d", 0.0611, 0.1256, 0.8631], ["O", "8d", 0.0818, 0.0762, 0.1665], ["O", "8d", 0.1384, 0.4371, 0.9127], ["O", "8d", 0.1607, 0.3601, 0.2167], ["O", "8d", 0.2353, 0.32, 0.4775]], "relaxed_in": "r²SCAN", "starting_structure": "a calculated one from the Materials Project"}, "values": {"has_imaginary_modes": false, "highest_frequency_cm-1": 1013, "optical_frequencies_at_gamma_cm-1": [27, 27, 30, 31, 35, 36, 36, 38, 38, 39, 45, 47, 47, 49, 51, 52, 53, 54, 56, 56, 56, 61, 61, 62, 62, 64, 64, 64, 66, 68, 68, 71, 73, 73, 75, 76, 78, 84, 84, 94, 98, 99, 99, 99, 103, 108, 110, 115, 117, 117, 119, 123, 126, 126, 127, 129, 129, 137, 138, 140, 142, 148, 149, 151, 151, 156, 157, 159, 159, 162, 164, 167, 167, 169, 170, 171, 177, 178, 180, 180, 181, 181, 182, 182, 185, 193, 195, 195, 196, 197, 197, 201, 203, 278, 282, 282, 285, 286, 287, 288, 288, 289, 289, 291, 291, 293, 297, 297, 297, 299, 302, 302, 302, 303, 304, 307, 307, 308, 309, 311, 312, 314, 317, 318, 318, 319, 320, 322, 322, 323, 324, 325, 326, 328, 328, 329, 330, 330, 332, 333, 335, 336, 341, 341, 342, 346, 347, 348, 349, 351, 352, 352, 353, 824, 826, 826, 826, 826, 827, 827, 828, 828, 829, 829, 830, 830, 830, 833, 834, 834, 834, 834, 834, 834, 836, 836, 837, 837, 838, 839, 839, 839, 942, 963, 963, 968, 975, 976, 982, 997, 998, 998, 998, 998, 999, 1000, 1001, 1005, 1006, 1009, 1013], "frequencies_at_zone_boundary_cm-1": {"q = (1/2, 0, 0)": [16, 16, 18, 18, 27, 27, 39, 39, 40, 40, 41, 41, 45, 45, 47, 47, 49, 49, 53, 53, 53, 53, 55, 55, 56, 56, 62, 62, 64, 64, 64, 64, 72, 72, 74, 74, 80, 80, 88, 88, 88, 88, 91, 91, 99, 99, 103, 103, 105, 105, 112, 112, 114, 114, 126, 126, 127, 127, 128, 128, 131, 131, 132, 132, 150, 150, 151, 151, 154, 154, 158, 158, 162, 162, 166, 166, 175, 175, 177, 177, 182, 182, 183, 183, 185, 185, 193, 193, 195, 195, 196, 196, 199, 199, 206, 206, 280, 280, 282, 282, 287, 287, 289, 289, 289, 289, 292, 292, 295, 295, 298, 298, 301, 301, 302, 302, 303, 303, 306, 306, 309, 309, 311, 311, 316, 316, 318, 318, 319, 319, 322, 322, 325, 325, 326, 326, 327, 327, 330, 330, 333, 333, 334, 334, 337, 337, 342, 342, 348, 348, 348, 348, 352, 352, 354, 354, 825, 825, 826, 826, 826, 826, 829, 829, 829, 829, 830, 830, 831, 831, 834, 834, 834, 834, 834, 834, 836, 836, 837, 837, 839, 839, 839, 839, 938, 938, 968, 968, 972, 972, 979, 979, 998, 998, 999, 999, 1000, 1000, 1002, 1002, 1004, 1004, 1011, 1011], "q = (0, 1/2, 1/2)": [24, 24, 24, 24, 34, 34, 34, 34, 36, 36, 36, 36, 40, 40, 40, 40, 43, 43, 43, 43, 53, 53, 53, 53, 60, 60, 60, 60, 65, 65, 65, 65, 77, 77, 77, 77, 82, 82, 82, 82, 96, 96, 96, 96, 100, 100, 100, 100, 110, 110, 110, 110, 116, 116, 116, 116, 130, 130, 130, 130, 143, 143, 143, 143, 148, 148, 148, 148, 157, 157, 157, 157, 170, 170, 170, 170, 172, 172, 172, 172, 177, 177, 177, 177, 181, 181, 181, 181, 195, 195, 195, 195, 199, 199, 199, 199, 281, 281, 281, 281, 289, 289, 289, 289, 293, 293, 293, 293, 295, 295, 295, 295, 300, 300, 300, 300, 306, 306, 306, 306, 310, 310, 310, 310, 315, 315, 315, 315, 319, 319, 319, 319, 323, 323, 323, 323, 332, 332, 332, 332, 336, 336, 336, 336, 340, 340, 340, 340, 349, 349, 349, 349, 352, 352, 352, 352, 826, 826, 826, 826, 828, 828, 828, 828, 829, 829, 829, 829, 830, 830, 830, 830, 833, 833, 833, 833, 836, 836, 836, 836, 841, 841, 841, 841, 959, 959, 959, 959, 969, 969, 969, 969, 998, 998, 998, 998, 1004, 1004, 1004, 1004, 1007, 1007, 1007, 1007], "q = (1/2, 1/2, 1/2)": [25, 25, 25, 25, 28, 28, 28, 28, 34, 34, 34, 34, 39, 39, 39, 39, 49, 49, 49, 49, 55, 55, 55, 55, 61, 61, 61, 61, 72, 72, 72, 72, 78, 78, 78, 78, 86, 86, 86, 86, 95, 95, 95, 95, 100, 100, 100, 100, 107, 107, 107, 107, 118, 118, 118, 118, 125, 125, 125, 125, 133, 133, 133, 133, 147, 147, 147, 147, 155, 155, 155, 155, 170, 170, 170, 170, 174, 174, 174, 174, 181, 181, 181, 181, 183, 183, 183, 183, 196, 196, 196, 196, 199, 199, 199, 199, 281, 281, 281, 281, 288, 288, 288, 288, 293, 293, 293, 293, 296, 296, 296, 296, 299, 299, 299, 299, 306, 306, 306, 306, 310, 310, 310, 310, 316, 316, 316, 316, 319, 319, 319, 319, 323, 323, 323, 323, 330, 330, 330, 330, 336, 336, 336, 336, 340, 340, 340, 340, 349, 349, 349, 349, 353, 353, 353, 353, 826, 826, 826, 826, 827, 827, 827, 827, 828, 828, 828, 828, 829, 829, 829, 829, 834, 834, 834, 834, 836, 836, 836, 836, 841, 841, 841, 841, 961, 961, 961, 961, 967, 967, 967, 967, 998, 998, 998, 998, 1004, 1004, 1004, 1004, 1006, 1006, 1006, 1006]}, "dispersion_cm-1": {"(ζ, 0, 0)": {"ζ = 0": [0, 0, 0, 27, 27, 30, 31, 35, 36, 36, 38, 38, 39, 45, 47, 47, 49, "…", 1001, 1005, 1006, 1009, 1013], "ζ = 1/4*": [8, 9, 15, 25, 26, 31, 33, 35, 37, 40, 40, 42, 44, 44, 45, "…", 1002, 1004, 1005, 1010, 1013], "ζ = 1/2": [16, 16, 18, 18, 27, 27, 39, 39, 40, 40, 41, 41, 45, 45, 47, 47, 49, 49, 53, 53, 53, 53, 55, 55, 56, 56, 62, 62, 64, 64, "…", 999, 999, 1000, 1000, 1002, 1002, 1004, 1004, 1011, 1011]}, "(0, ζ, 0)": {"ζ = 0": [0, 0, 0, 27, 27, 30, 31, 35, 36, 36, 38, 38, 39, 45, 47, 47, 49, "…", 1002, 1005, 1006, 1009, 1013], "ζ = 1/4*": [12, 16, 23, 27, 28, 28, 29, 32, 35, 35, 36, 41, 43, 43, 46, 47, "…", 1002, 1006, 1006, 1009, 1012], "ζ = 1/2": [20, 20, 23, 23, 28, 28, 34, 34, 36, 36, 36, 36, 44, 44, 48, 48, 52, 52, 53, 53, 54, 54, 55, 55, 58, 58, 63, 63, 69, 69, "…", 999, 999, 1001, 1001, 1003, 1003, 1006, 1006, 1009, 1009]}, "(0, 0, ζ)": {"ζ = 0": [0, 0, 0, 27, 27, 30, 31, 35, 36, 37, 38, 38, 39, 46, 47, 47, 49, "…", 1001, 1005, 1006, 1009, 1013], "ζ = 1/4*": [11, 17, 25, 28, 29, 31, 33, 33, 36, 37, 40, 40, 41, 43, 45, "…", 1002, 1005, 1007, 1008, 1012], "ζ = 1/2*": [18, 18, 29, 29, 31, 31, 35, 35, 36, 36, 41, 41, 46, 46, 46, 46, 47, 47, 51, 51, 56, 56, 58, 58, 62, 62, 62, 62, 65, 65, 67, 67, "…", 999, 999, 1001, 1001, 1003, 1003, 1006, 1006, 1010, 1010]}}, "density_of_states": {"bin_width_cm-1": 100, "percent_of_modes": [22, 24, 10, 21, 0, 0, 0, 0, 14, 6, 4]}, "mean_frequency_cm-1": 355, "mean_frequency_by_element_cm-1": {"Gd": 134, "W": 201, "O": 431}, "debye_temperature_of_the_mean_frequency_K": 681, "widest_gap_cm-1": 469, "branch_groups": [{"branches": 96, "range_cm-1": [0, 225], "kinetic_energy_percent": {"O": 47, "W": 28, "Gd": 24}}, {"branches": 60, "range_cm-1": [278, 355], "kinetic_energy_percent": {"O": 91}}, {"branches": 28, "range_cm-1": [824, 841], "kinetic_energy_percent": {"O": 89, "W": 11}}, {"branches": 8, "range_cm-1": [935, 982], "kinetic_energy_percent": {"O": 92}}, {"branches": 12, "range_cm-1": [997, 1013], "kinetic_energy_percent": {"O": 100}}], "zero_point_energy_meV_per_atom": 66.1, "vibrational_free_energy_meV_per_atom": {"50 K": 65, "100 K": 61, "200 K": 46, "298 K": 22, "600 K": -87, "1000 K": -286}, "vibrational_entropy_J_per_K_mol_atoms": {"50 K": 4.4, "100 K": 10.2, "200 K": 19.8, "298 K": 26.8, "600 K": 41.5, "1000 K": 53.5}, "isochoric_heat_capacity_J_per_K_mol_atoms": {"50 K": 6.0, "100 K": 11.0, "200 K": 16.3, "298 K": 19.0, "600 K": 22.7, "1000 K": 24.0}, "isochoric_specific_heat_at_298_K_J_per_g_K": 0.305, "mean_on_site_force_constant_N_per_m": {"Gd": 212, "W": 1095, "O": 276}, "rms_displacement_along_one_axis_at_298_K_Å": {"Gd": 0.109, "W": 0.12, "O": 0.188}, "rms_displacement_along_one_axis_at_0_K_Å": {"Gd": 0.035, "W": 0.036, "O": 0.076}, "rms_displacement_by_axis_at_298_K_Å": {"Gd": {"a": 0.114, "b": 0.106, "c": 0.107}, "W": {"a": 0.122, "b": 0.121, "c": 0.118}, "O": {"a": 0.189, "b": 0.191, "c": 0.186}}}, "measured": ["Measured on Gd2(WO4)3 (C2/c): standard entropy 385 J/(mol K), or 22.6 J/(K·mol of atoms) (298 K).", "Measured on Gd2(WO4)3 (C2/c): standard entropy 385 J/(mol K) (298 K)."], "ground_state": {"method": "r²SCAN", "program": "dft", "energy_above_hull_meV_per_atom": 32, "magnetic_order": "antiferromagnetic", "kind_of_order_is_decided_in_this_method": false}, "notes_on_the_results": {"notes": ["For the interpolation, each force constant, apart from the dipoles' part, which is summed by Ewald's method, is shared among its pair's periodic images, with weights that fall as the seventh power of their distance, and the shares are then adjusted to meet Born and Huang's conditions of rotational invariance and zero stress. That leaves the modes at the superlattice's own wavevectors as they were calculated.", "Calculated apart, the lowest mode is 20 cm⁻¹ at q = (0, 1/2, 0), where the interpolation gives 18, and 16 cm⁻¹ at q = (1/2, 1/2, 0), where the interpolation gives 13, and 9 cm⁻¹ at q = (0, 0, 1/5), where the interpolation gives 9.", "The optical frequencies at Γ are without the shift of the longitudinal modes, which takes none above the highest.", "The zone's boundary is listed only where a wave doubles the cell. The softest mode there has 53% of its kinetic energy on W, 26% on Gd and 21% on O, and moves the atoms mostly along c. O moves furthest.", "The forces are those of its calculated antiferromagnetic order at 0 K.", "The dispersion's lines are in the reciprocal axes of the conventional cell, and run from Γ up to the wave that doubles the primitive cell. A point with * is interpolated, which is least sure for the lowest branches, and can make a real mode imaginary, or an imaginary one real. At ζ = 0 the longitudinal modes have their shift for that direction. Only the lowest and the highest modes are listed, and … stands for the rest.", "The remaining notes are on the crystal's structure and ground state.", "The crystal's relaxation began in space group P2_1/c with 68 atoms in the primitive cell, and ended within 0.03 Å of the higher symmetry of space group Pbcn.", "The crystal lies 32 meV per atom above another structure of this formula, one from the Materials Project in space group C2/c.", "The magnetic order is undecided, since the lowest states are too close to rank with confidence."]}, "run_times": {"this_property": ["r²SCAN single point, 186 runs (spin-polarised): from 66 s (68 atoms, 16 k-points) to 14 min (136 atoms, 9 k-points) on 16 vCPUs, summing to 15 h.", "r²SCAN single point, 26 runs (340 atoms, 4 k-points, spin-polarised): 7.1 to 17 min each on 32 vCPUs, summing to 5.1 h.", "PBEsol+U single point (68 atoms, 8 k-points, spin-polarised): 46 s on 16 vCPUs (Intel Xeon).", "PBEsol+U relaxation, 2 runs (68 atoms, spin-polarised): 78 s (8 k-points, 7 steps) and 2.8 min (36 k-points, 2 steps) on 16 vCPUs (Intel Xeon).", "PBEsol+U single point with band energies, 2 runs (68 atoms, 36 k-points, spin-polarised): 2.5 min (bands at 19 k-points) and 7.8 min (bands at 39 k-points) on 16 vCPUs.", "PBEsol+U DFPT permittivity and Born charges with their ground state (68 atoms, 8 k-points, further k-points of its own for the field's response, spin-polarised): 10 min on 16 vCPUs (Intel Xeon).", "phonopy, phonon spectrum and thermal properties from given force constants (68 atoms): 26 s on 4 vCPUs (AMD EPYC).", "phonopy, phonon spectrum and thermal properties from given force constants (68 atoms): 2.5 min on 1 vCPU (Intel Xeon).", "phonopy, phonon density of states from given force constants (68 atoms): 12 s on 1 vCPU (Intel Xeon).", "phonopy, phonon dispersion from given force constants (68 atoms): 5 s on 1 vCPU (Intel Xeon).", "Together these used 411 vCPU-hours."]}}